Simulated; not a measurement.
{"title": "Co-reactant's ligand exchange, on α-cristobalite SiO₂(101) with 4.9 single silanols per nm²: first Si₂Cl₆ binds at O–H and loses Cl as HCl; and in this step H₂O replaces the grafted group's Cl with OH, releasing HCl, helped by one NH₃ from the gas, which leaves bound to the hydrogen halide", "sort": "co-reactant's ligand exchange", "process": "Steps of this sort occur in a co-reactant's half-cycle of atomic layer deposition. These molecules and this surface are one of many combinations that were calculated for comparison, and need not be a working process.", "equation": "O–Si(SiCl₃)Cl₂* + H₂O + NH₃ → O–Si(SiCl₃)Cl(OH)* + NH₃·HCl", "notation": "A star marks what is bound to the surface. The atoms before a grafted atom count the surface's hydrogens that its ligands have taken, and it may be bonded to more. SiCl₃ is trichlorosilyl. Energies from the gas include the helping molecule's own adsorption.", "surface": "α-cristobalite SiO₂(101) with 4.9 single silanols per nm², carrying the product of O–H* + Si₂Cl₆ → O–Si(SiCl₃)Cl₂* + HCl. Its Si atom is bonded to one O of the face's own", "molecules": ["Si₂Cl₆, hexachlorodisilane (HCDS)", "H₂O, water", "NH₃, ammonia"], "series": [{"series": "on α-cristobalite SiO₂(101) with 4.9 single silanols per nm²: first a precursor of Si binds at O–H and loses Cl as HCl; and in this step H₂O replaces the grafted group's Cl with OH, releasing HCl, helped by one NH₃ from the gas, which leaves bound to the hydrogen halide", "what_changes": "the rest of the precursor", "here": "Si₂Cl₆"}, {"series": "on α-cristobalite SiO₂(101) with 4.9 single silanols per nm²: first Si₂Cl₆ binds at O–H and loses Cl as HCl; and in this step H₂O replaces the grafted group's Cl with OH, releasing HCl, with or without a helper, whose own adsorption counts in energies from the gas", "what_changes": "the helping molecule", "here": "one NH₃ from the gas, which leaves bound to the hydrogen halide"}], "method": {"slab": "The slab was cut from the bulk crystal, with two sheets of tetrahedra. Its lowest layers are held at the bulk's places, and their cut bonds are capped with H. Its top was annealed with the learned potential PET-MAD-S 1.6, and r²SCAN+rVV10 then chose among several forms. The cell has r²SCAN+rVV10's own lattice constants. For this record DFT relaxed all but the 40 held atoms of the slab's 118 (Si₃₄H₁₅O₆₄Cl₅), in a periodic cell of 12.86 by 12.86 Å at 99° (1.63 nm²) that is 25 Å high. Any DFT that went into making the slab beforehand, as for its lattice constants, was done in our DFT code, another plane-wave PAW code.", "dft": "Plane-wave PAW DFT in VASP 6.6.1, with a cutoff of 500 eV, the Γ point alone, Gaussian smearing of 0.01 eV and a dipole correction. Each gas is one molecule in a box, at the same cutoff. The PAW datasets are VASP's Cl_h, H_GW, N_GW_new, O_GW_new and Si, whose projectors are applied in real space on slabs. Structures were converged on r²SCAN+rVV10's own forces, to 0.03 eV/Å unless a doubt says otherwise, by our optimiser, in which a learned potential only chooses the next point. Each energy is then a single point from a fresh start, with its total moment held at a whole number. Where a closed shell on a slab had orbitals that polarise easily, or a narrow gap, a start with opposed moments was tried too, and a triplet if that won, if the gap was narrow or, in r²SCAN+rVV10, if one atom had filled and empty levels close together. A molecule with a small gap was tried at other total moments. Other methods began from r²SCAN+rVV10's moments, and on a slab kept an open shell's total. The lowest state is given, and that search can miss a lower one. The values in HSE06-D3(BJ), rev-vdW-DF2 and RPBE are such single points on r²SCAN+rVV10's structures, and not those methods' own minima or saddles. RPBE has no dispersion term, so can put a state that dispersion binds, as it does a large adsorbed molecule, far too high. Short launches in RPBE start each run, seed its spins, and print the charges of r²SCAN+rVV10's orbitals, which they then hold still. Their energies and forces, of which VASP can warn, aren't used.", "search": "Paths were searched with the potential PET-MAD (PET-MAD-S 1.6, learned from r²SCAN without spin), with D3(BJ) added. From 2 choices of reacting atoms it relaxed 224 poses with the bonds half made, tried to climb from 32 of them to saddles, and drove the bonds from 20 other starts, and found 12 paths, repeats included. A second learned potential made 186 further searches for saddles and relaxed 200 poses of the adsorbed gas. 3 of the lowest paths were then tried in DFT. The record gives one that runs downhill from the gas if there is one, and otherwise the lowest, preferring those without side reactions. Each saddle has a negative curvature in DFT, and was followed down on both sides. A lower path, or another reaction altogether, may exist. Any barrier between the gas and the path's start wasn't searched for in DFT.", "clusters": "A value “on a cluster” is the slab's in HSE06-D3(BJ), plus the named method's less HSE06-D3(BJ)'s on H9Cl2NO2Si2, which is cut from each structure around the reacting atoms, with H on its 4 cut bonds. A gas is its own cluster. Those runs are PySCF's, all-electron and scalar-relativistic (X2C), with density fitting and no counterpoise correction. The functionals are in x2c-TZVPPall with added diffuse functions, and the VV10 and rVV10 terms are evaluated on densities that were converged without them. CCSD(T) is on restricted Hartree–Fock orbitals in x2c-TZVPPall, with a frozen core, and without the empty natural orbitals that MP2 and HSE06 hardly fill. MP2 adds those orbitals and the step to x2c-QZVPPall with diffuse functions, without extrapolating. Whatever the cluster leaves out, such as most of a molecule's binding by dispersion, stays the hybrid's. As a test of the cut, the change from r²SCAN+rVV10 to HSE06-D3(BJ) in the barrier differs by 0.04 eV between cluster and slab, or 21% of that value. In six other cases, ωB97M-V's values on a cluster lay a mean 0.07 eV (6%) from its values on the whole slab in our DFT code, mostly binding more, and 0.19 eV (25%) for one adsorption.", "zero_point_terms": "They are harmonic, from the vibrations of 12 atoms at and around the reacting bonds, with all the others held. Each is for r²SCAN+rVV10's own states, and needn't suit a method whose value is between others. DFT's are from central differences of 0.03 Å, which soften the turning of an X–H, so that a free H₂'s or HF's reads up to about 200i cm⁻¹. "}, "known_errors": ["This sort of step missed our check against measurements. Against 4 measured apparent activation energies, of silanes with silica's OH and of water with Al–CH₃, with zero-point terms added, r²SCAN+rVV10 was off by 0.27 eV on average (31% of their mean size), and too low in 2. On the same structures the error was 0.26 eV (30%) in HSE06-D3(BJ), 0.28 eV (33%) in rev-vdW-DF2, 0.48 eV (56%) in RPBE. Of 5 differences over 0.3 eV between those cases, r²SCAN+rVV10 had the right sign in 3, and was off by 0.45 eV (55%) on average. One reference was measured in supercritical CO₂, and one is our slope through two measured rates. No barrier of a metal precursor, or on a nitride, was checked. As a rough test of energies, one molecule's ligand exchanges in r²SCAN+rVV10 released this share of a whole cycle's measured heat, which includes the film's condensation: 72% for Al₂O₃. These checks, and any counts of repeated searches, are from calculations in our DFT code, another code. On our DFT code's structures for 81 cases, VASP's barriers and energies differed from that code's by a mean 0.016 eV in r²SCAN+rVV10 (1.4% of their mean size), by 0.009 eV or less in HSE06-D3(BJ) and RPBE (under 1%), and by 0.031 eV in rev-vdW-DF2 (3%). In the 38 quickest of 64 cases that were repeated whole, r²SCAN+rVV10's values differed by a median 0.013 eV (1%). But three of those searches ended with another path or site, and had values up to fourfold, or 1.5 eV, apart.", "In 97 random steps of this kind, searched with one potential, a second search with twice the tries found a path more than 0.1 eV lower, or one with no barrier, in 16, where barriers averaged 0.9 eV. Three slower ones hadn't ended, and neither search can find a mechanism that wasn't among its routes.", "In our DFT code, a finer k-mesh moved barriers and reaction energies by under 0.01 eV on average (under 1%), and by 0.17 eV at most.", "Energies are electronic ones, extrapolated to no smearing, with no zero-point, thermal or entropy terms and no spin–orbit coupling. They hold for this slab and coverage, and the slab's size wasn't varied for this case."], "reacting_bonds": {"site_and_mechanism": "at the grafted Si, with NH₃ taking the proton", "bonds_to_form": ["Si112–O119"], "bonds_to_break": ["O119–H120", "Si112–Cl118"], "pairs_that_the_search_drew_together": ["H120–N122", "H120–Cl118"]}, "outcome": "One saddle was found on the path. The path's largest rise is from the path's end to the products apart.", "values": [{"quantity": "barrier", "definition": "The energy of the saddle less that of the adsorbed complex. The path itself starts 0.04 eV above the latter, and no barrier between those two was calculated.", "eV": {"r²SCAN+rVV10": 0.2, "CCSD(T) on a cluster": 0.26, "HSE06-D3(BJ)": 0.23, "rev-vdW-DF2": 0.19, "RPBE": 0.4, "ωB97M-V on a cluster": 0.18}, "agreement": "The slab's 3 methods with dispersion span 0.04 eV, or 20% of r²SCAN+rVV10's value.", "zero_point_term_to_add_eV": {"r²SCAN+rVV10": -0.01}}, {"quantity": "saddle's energy from the gas", "definition": "The energy of the saddle less that of the reactants apart. It's negative where the saddle lies below the gas's level.", "eV": {"r²SCAN+rVV10": -1.12, "CCSD(T) on a cluster": -0.94, "HSE06-D3(BJ)": -1.04, "rev-vdW-DF2": -1.04, "RPBE": -0.29, "ωB97M-V on a cluster": -1.04}, "agreement": "The slab's 3 methods with dispersion agree on the sign, and span 0.08 eV, or 7% of r²SCAN+rVV10's value. RPBE, without dispersion, has the same sign as r²SCAN+rVV10.", "zero_point_term_to_add_eV": {"r²SCAN+rVV10": 0.18}}, {"quantity": "reverse barrier", "definition": "The energy of the saddle less that of the path's end.", "eV": {"r²SCAN+rVV10": 1.19, "CCSD(T) on a cluster": 1.16, "HSE06-D3(BJ)": 1.17, "rev-vdW-DF2": 1.12, "RPBE": 0.87, "ωB97M-V on a cluster": 1.13}, "agreement": "The slab's 3 methods with dispersion span 0.07 eV, or 6% of r²SCAN+rVV10's value.", "zero_point_term_to_add_eV": {"r²SCAN+rVV10": -0.08}}, {"quantity": "largest rise", "definition": "Each method's own largest rise from one state to a later one, between the reactants and the products, among the states that it calculated. In r²SCAN+rVV10 it's from the path's end to the products apart.", "eV": {"r²SCAN+rVV10": 1.59, "CCSD(T) on a cluster": 1.52, "HSE06-D3(BJ)": 1.57, "rev-vdW-DF2": 1.53, "RPBE": 0.6, "ωB97M-V on a cluster": 1.58}, "agreement": "The slab's 3 methods with dispersion span 0.06 eV, or 4% of r²SCAN+rVV10's value.", "zero_point_term_to_add_eV": {"r²SCAN+rVV10": -0.2}}, {"quantity": "adsorption energy", "definition": "The energy of the adsorbed complex less that of the reactants apart. It's negative where the gas binds, before it reacts. Only places near the reacting sites were searched.", "eV": {"r²SCAN+rVV10": -1.31, "CCSD(T) on a cluster": -1.2, "HSE06-D3(BJ)": -1.26, "rev-vdW-DF2": -1.23, "RPBE": -0.68, "ωB97M-V on a cluster": -1.22}, "agreement": "The slab's 3 methods with dispersion agree on the sign, and span 0.08 eV, or 6% of r²SCAN+rVV10's value. RPBE, without dispersion, has the same sign as r²SCAN+rVV10.", "zero_point_term_to_add_eV": {"r²SCAN+rVV10": 0.19}}, {"quantity": "reaction energy", "definition": "The energy of the products apart less that of the reactants apart. It's negative where the step releases energy. The surface after was relaxed from this path's end, and may not be in its lowest form.", "eV": {"r²SCAN+rVV10": -0.71, "CCSD(T) on a cluster": -0.58, "HSE06-D3(BJ)": -0.64, "rev-vdW-DF2": -0.63, "RPBE": -0.55, "ωB97M-V on a cluster": -0.59}, "agreement": "The slab's 3 methods with dispersion agree on the sign, and span 0.08 eV, or 11% of r²SCAN+rVV10's value. RPBE, without dispersion, has the same sign as r²SCAN+rVV10.", "zero_point_term_to_add_eV": {"r²SCAN+rVV10": 0.06}}, {"quantity": "reaction energy to the lowest product found", "definition": "The same equation's energy, to the lowest product of a separate search over sites and conformers, which a learned potential proposed and DFT relaxed. No path to that product was calculated. This case's series take this value. Its route or site, before it relaxed: at the grafted Si, with NH₃ taking the proton. In it Si112 is bonded to O105, O119, Cl118 and Si114; O119 is bonded to H121 and Si112. It's the lower of the two in r²SCAN+rVV10, but in RPBE the product of the plain reaction energy lies lower.", "eV": {"r²SCAN+rVV10": -0.79, "HSE06-D3(BJ)": -0.7, "rev-vdW-DF2": -0.7, "RPBE": -0.5}, "agreement": "The slab's 3 methods with dispersion agree on the sign, and span 0.09 eV, or 11% of r²SCAN+rVV10's value. RPBE, without dispersion, has the same sign as r²SCAN+rVV10."}, {"quantity": "reaction energy before anything leaves", "definition": "The energy of the path's end less that of the reactants apart.", "eV": {"r²SCAN+rVV10": -2.31, "CCSD(T) on a cluster": -2.1, "HSE06-D3(BJ)": -2.21, "rev-vdW-DF2": -2.16, "RPBE": -1.15, "ωB97M-V on a cluster": -2.17}, "agreement": "The slab's 3 methods with dispersion agree on the sign, and span 0.15 eV, or 6% of r²SCAN+rVV10's value. RPBE, without dispersion, has the same sign as r²SCAN+rVV10.", "zero_point_term_to_add_eV": {"r²SCAN+rVV10": 0.26}}, {"quantity": "desorption energy of what leaves", "definition": "The energy of the products apart less that of the path's end. It includes the surface's relaxation afterwards, and no barrier to it was searched for.", "eV": {"r²SCAN+rVV10": 1.59, "CCSD(T) on a cluster": 1.52, "HSE06-D3(BJ)": 1.57, "rev-vdW-DF2": 1.53, "RPBE": 0.6, "ωB97M-V on a cluster": 1.58}, "agreement": "The slab's 3 methods with dispersion agree on the sign, and span 0.06 eV, or 4% of r²SCAN+rVV10's value. RPBE, without dispersion, has the same sign as r²SCAN+rVV10.", "zero_point_term_to_add_eV": {"r²SCAN+rVV10": -0.2}}], "rate_constants": {"about": "log₁₀ of rates in s⁻¹ over one saddle at one site, by harmonic transition-state theory. Each takes its method's energies, and r²SCAN+rVV10's quantum vibrations of the atoms that the zero-point terms cover, with those under 50 cm⁻¹ raised to that. The spread is that of the methods with dispersion. It isn't the whole error, since tunnelling, other paths, anharmonic motion and the other atoms' entropy are left out. None is given where a barrier is too low for the theory, or from a molecule that the method binds by under 3kT. They haven't been checked against measurements, and aren't rates of growth or etching.", "tables": [{"of": "From the adsorbed complex over the saddle. The molecule can desorb instead, so this doesn't rank gases by how readily they react. The products lie above this saddle, so the whole step can be far slower.", "rates": [{"celsius": 100, "log10_per_second": {"r²SCAN+rVV10": 9.8, "CCSD(T) on a cluster": 8.9, "HSE06-D3(BJ)": 9.4, "rev-vdW-DF2": 9.8, "RPBE": 7.1, "ωB97M-V on a cluster": 10.0}, "spread_in_decades": 1.1}, {"celsius": 200, "log10_per_second": {"r²SCAN+rVV10": 10.3, "CCSD(T) on a cluster": 9.6, "HSE06-D3(BJ)": 10.0, "rev-vdW-DF2": 10.3, "RPBE": 8.2, "ωB97M-V on a cluster": 10.5}, "spread_in_decades": 0.9}, {"celsius": 300, "log10_per_second": {"r²SCAN+rVV10": 10.7, "CCSD(T) on a cluster": 10.1, "HSE06-D3(BJ)": 10.4, "rev-vdW-DF2": 10.7, "RPBE": 8.9, "ωB97M-V on a cluster": 10.8}, "spread_in_decades": 0.7}, {"celsius": 400, "log10_per_second": {"r²SCAN+rVV10": 10.9, "CCSD(T) on a cluster": 10.4, "HSE06-D3(BJ)": 10.7, "rev-vdW-DF2": 10.9, "RPBE": 9.4, "ωB97M-V on a cluster": 11.0}, "spread_in_decades": 0.6}]}, {"of": "Backwards from the path's end over the saddle. The molecule can desorb instead, so this doesn't rank gases by how readily they react.", "rates": [{"celsius": 100, "log10_per_second": {"r²SCAN+rVV10": -1.0, "CCSD(T) on a cluster": -0.6, "HSE06-D3(BJ)": -0.8, "rev-vdW-DF2": 0.0, "RPBE": 3.3, "ωB97M-V on a cluster": -0.3}, "spread_in_decades": 1.0}, {"celsius": 200, "log10_per_second": {"r²SCAN+rVV10": 2.3, "CCSD(T) on a cluster": 2.7, "HSE06-D3(BJ)": 2.5, "rev-vdW-DF2": 3.1, "RPBE": 5.8, "ωB97M-V on a cluster": 2.9}, "spread_in_decades": 0.8}, {"celsius": 300, "log10_per_second": {"r²SCAN+rVV10": 4.5, "CCSD(T) on a cluster": 4.8, "HSE06-D3(BJ)": 4.7, "rev-vdW-DF2": 5.2, "RPBE": 7.4, "ωB97M-V on a cluster": 5.0}, "spread_in_decades": 0.7}, {"celsius": 400, "log10_per_second": {"r²SCAN+rVV10": 6.1, "CCSD(T) on a cluster": 6.3, "HSE06-D3(BJ)": 6.2, "rev-vdW-DF2": 6.7, "RPBE": 8.5, "ωB97M-V on a cluster": 6.5}, "spread_in_decades": 0.6}]}]}, "notes": ["HSE06-D3(BJ)'s exact exchange is on VASP's coarser grid (PRECFOCK = Fast). "], "states": {"about": "All of these are r²SCAN+rVV10's, unless a key names another method. An atom's number is its place in the cell, and a bonded neighbour is any atom within about 1.3 times the sum of the covalent radii, which at a saddle can be a mere contact. Energies count from the surface before the step, with any arriving gas far away. An imaginary wavenumber is from DFT's curvature along a direction that the optimiser's model gave, so its size is roughly a lower limit. Stiff vibrations are the harmonic ones above 1300 cm⁻¹, of the atoms around the reacting bonds alone. A slab's gap and edges are those of the whole thin slab at its k-points, surface states and underside included, so they aren't the material's own. Where a molecule has no bound empty level, its LUMO is a state of its box. The dipole is the whole cell's, and is positive where its positive end is on top. Bader's charges are from VASP's smooth valence density, in basins that critic2 found, and in tests lay up to 0.23 e from those of our DFT code (about 6% of Si's, and 10% of H's). Bader's charges are left out where their basins were doubtful, and on a slab with covalent bonds between like atoms, where their signs can mislead. Hirshfeld's are on another scale, and are usually several times smaller. ", "in_order": [{"state": "the surface before the step", "is": "a minimum", "lengths_Å": {"Si112–Cl118": 2.05}, "bonded_neighbours_Å": {"Si112": "O105 1.61, Cl117 2.03, Cl118 2.05, Si114 2.34", "Cl118": "Si112 2.05"}, "hirshfeld_charges_e": {"Si112": 0.33, "Cl118": -0.08}, "gap_eV": {"r²SCAN+rVV10": 6.02, "HSE06-D3(BJ)": 6.8}, "band_edges_from_the_vacuum_eV": {"r²SCAN+rVV10": {"highest_filled": -7.78, "lowest_empty": -1.76}, "HSE06-D3(BJ)": {"highest_filled": -8.32, "lowest_empty": -1.52}}, "dipole_e_Å": -0.11}, {"state": "the first arriving gas", "is": "a molecule of H₂O", "lengths_Å": {"O119–H120": 0.96}, "stiff_vibrations_per_cm": [1629, 3778, 3882], "bonded_neighbours_Å": {"O119": "H120 0.96, H121 0.96", "H120": "O119 0.96"}, "bader_charges_e": {"O119": -1.25, "H120": 0.62}, "hirshfeld_charges_e": {"O119": -0.31, "H120": 0.15}, "homo_lumo_gap_eV": {"r²SCAN+rVV10": 7.19, "HSE06-D3(BJ)": 7.95}}, {"state": "the second arriving gas", "is": "a molecule of NH₃", "stiff_vibrations_per_cm": [1663, 1665, 3449, 3570, 3574], "bonded_neighbours_Å": {"N122": "H124 1.01, H123 1.01, H125 1.01"}, "bader_charges_e": {"N122": -1.23}, "hirshfeld_charges_e": {"N122": -0.3}, "homo_lumo_gap_eV": {"r²SCAN+rVV10": 6.21, "HSE06-D3(BJ)": 6.75}}, {"state": "the adsorbed complex", "is": "a minimum off the path, the lowest that was found with the gas whole, which may lie at another site", "energy_eV": -1.31, "lengths_Å": {"O119–H120": 1.0, "H120–N122": 1.75, "O119–H110": 1.72, "O119–H101": 1.75}, "stiff_vibrations_per_cm": [1650, 1658, 1680, 3055, 3429, 3544, 3571, 3621], "bonded_neighbours_Å": {"H101": "O97 0.98", "H110": "O107 0.99", "O119": "H121 0.97, H120 1.00", "H120": "O119 1.00", "N122": "H123 1.01, H125 1.01, H124 1.02"}, "bader_charges_e": {"H101": 0.7, "H110": 0.7, "O119": -1.37, "H120": 0.67, "N122": -1.25, "sum over the atoms from the gas": 0.05}, "hirshfeld_charges_e": {"H101": 0.12, "H110": 0.11, "O119": -0.23, "H120": 0.1, "N122": -0.22}, "gap_eV": {"r²SCAN+rVV10": 5.94, "HSE06-D3(BJ)": 6.79}, "dipole_e_Å": 0.38}, {"state": "the path's start", "is": "a minimum", "energy_eV": -1.27, "lengths_Å": {"Si112–O119": 3.32, "O119–H120": 1.0, "Si112–Cl118": 2.04, "H120–N122": 1.77, "H120–Cl118": 3.9}}, {"state": "the saddle", "is": "a saddle", "energy_eV": -1.12, "lengths_Å": {"Si112–O119": 2.33, "O119–H120": 1.02, "Si112–Cl118": 2.07, "H120–N122": 1.69, "H120–Cl118": 3.17}, "angles_deg": {"H120–O119–Si112": 135, "Cl118–Si112–O119": 80}, "stiff_vibrations_per_cm": [1642, 1661, 1697, 2794, 3432, 3527, 3536, 3564], "bonded_neighbours_Å": {"Si112": "O105 1.62, Cl117 2.05, Cl118 2.07, Si114 2.36", "Cl118": "Si112 2.07", "O119": "H121 0.98, H120 1.02", "H120": "O119 1.02", "N122": "H123 1.01, H124 1.02, H125 1.02"}, "bader_charges_e": {"Si112": 2.64, "Cl118": -0.74, "O119": -1.35, "H120": 0.67, "N122": -1.28}, "hirshfeld_charges_e": {"Si112": 0.34, "Cl118": -0.08, "O119": -0.22, "H120": 0.1, "N122": -0.2}, "gap_eV": {"r²SCAN+rVV10": 5.51, "HSE06-D3(BJ)": 6.2}, "dipole_e_Å": -0.02}, {"state": "the path's end", "is": "a minimum", "energy_eV": -2.31, "lengths_Å": {"Si112–O119": 1.63, "O119–H120": 1.81, "Si112–Cl118": 3.67, "H120–N122": 1.04, "H120–Cl118": 3.43}, "bonded_neighbours_Å": {"Si112": "O105 1.63, O119 1.63, Cl117 2.04, Si114 2.34", "Cl118": "none", "O119": "H121 1.01, Si112 1.63", "H120": "N122 1.04", "N122": "H123 1.02, H125 1.04, H120 1.04, H124 1.05"}, "bader_charges_e": {"Si112": 2.56, "Cl118": -0.74, "O119": -1.48, "H120": 0.57, "N122": -1.33}, "hirshfeld_charges_e": {"Si112": 0.38, "Cl118": -0.29, "O119": -0.28, "H120": 0.13, "N122": -0.07}, "gap_eV": {"r²SCAN+rVV10": 5.35, "HSE06-D3(BJ)": 6.17}, "dipole_e_Å": -0.2}, {"state": "the surface after the step", "is": "a minimum", "lengths_Å": {"Si112–O119": 1.63}, "stiff_vibrations_per_cm": [3345], "bonded_neighbours_Å": {"Si112": "O105 1.62, O119 1.63, Cl117 2.03, Si114 2.34", "O119": "H121 0.99, Si112 1.63"}, "bader_charges_e": {"Si112": 2.62, "O119": -1.51}, "hirshfeld_charges_e": {"Si112": 0.39, "O119": -0.28}, "gap_eV": {"r²SCAN+rVV10": 6.12, "HSE06-D3(BJ)": 6.9}, "band_edges_from_the_vacuum_eV": {"r²SCAN+rVV10": {"highest_filled": -7.88, "lowest_empty": -1.76}, "HSE06-D3(BJ)": {"highest_filled": -8.45, "lowest_empty": -1.54}}, "dipole_e_Å": -0.22}, {"state": "the leaving gas", "is": "a molecule of NH₄Cl", "lengths_Å": {"H120–N122": 1.58, "H120–Cl118": 1.38}, "stiff_vibrations_per_cm": [1650, 1655, 1730, 3456, 3583, 3587], "bonded_neighbours_Å": {"Cl118": "H120 1.38", "H120": "Cl118 1.38", "N122": "H125 1.01, H123 1.01, H124 1.01"}, "bader_charges_e": {"Cl118": -0.56, "H120": 0.43, "N122": -1.22}, "hirshfeld_charges_e": {"Cl118": -0.29, "H120": 0.04, "N122": -0.18}, "homo_lumo_gap_eV": {"r²SCAN+rVV10": 6.23, "HSE06-D3(BJ)": 6.57}}]}, "structures": {"about": "Positions in Å of the reacting groups and the atoms that hold them, with the vacuum along +z. The slab is periodic in its plane, so two bonded atoms may be printed a cell apart. The minima and saddles are r²SCAN+rVV10's.", "the path's start": "O105 4.90 11.67 14.27; Si112 4.89 12.07 15.83; Si114 6.03 14.06 16.27; Cl117 5.72 10.56 16.90; Cl118 3.02 12.51 16.50; O119 2.84 9.52 15.27; H120 2.17 8.83 15.55; H121 3.53 9.05 14.78; N122 0.83 7.77 15.99; H123 0.76 7.60 16.98; H124 -0.03 8.24 15.72; H125 0.80 6.86 15.53", "the saddle": "O105 4.92 11.61 14.22; Si112 4.67 11.71 15.82; Si114 5.84 13.69 16.35; Cl117 5.68 10.33 16.94; Cl118 2.84 12.34 16.54; O119 3.36 9.90 15.17; H120 2.67 9.31 15.63; H121 3.93 9.29 14.65; N122 1.29 8.39 15.96; H123 1.16 8.06 16.91; H124 0.50 8.99 15.74; H125 1.22 7.59 15.34", "the path's end": "O105 4.95 11.64 14.23; Si112 5.46 11.83 15.76; Si114 6.05 14.05 16.23; Cl117 7.09 10.65 16.06; Cl118 1.94 12.87 16.04; O119 4.30 11.27 16.77; H120 3.50 9.81 16.07; H121 3.47 11.83 16.70; N122 3.03 9.16 15.40; H123 2.53 8.43 15.89; H124 2.37 9.74 14.83; H125 3.76 8.74 14.80"}, "run_times": ["search for the lowest product with the learned potential PET-MAD and D3(BJ), 2 runs (120 to 125 atoms): 541 to 562 s each on 16 vCPUs (AMD EPYC).", "first guesses at the step's saddles with the learned potential PET-MAD and D3(BJ), 2 runs (120 to 125 atoms): 309 to 731 s each on 16 vCPUs (AMD EPYC).", "relaxations with a learned potential, and not DFT, 3 runs (118 to 125 atoms): 17 to 59 s each on one shared H100.", "checks of the proposed structures with the learned potential PET-MAD and D3(BJ), 3 runs (120 to 125 atoms): 36 to 203 s each on 8 vCPUs (AMD EPYC, Intel Xeon).", "search for the step's paths with the learned potential PET-MAD and D3(BJ) (125 atoms): 7,114 s on 16 vCPUs (AMD EPYC).", "searches for saddles and their ends with a learned potential, and not DFT, 3 runs (125 atoms): 21 to 143 s each on one shared H100.", "single points of a molecule or a capped cluster in HSE06-D3(BJ), ωB97M-V, r²SCAN+rVV10, in a triple-zeta basis, in PySCF, 8 runs (3 to 16 atoms): 7 to 123 s each on 8 vCPUs (AMD EPYC, Intel Xeon).", "CCSD(T) of a molecule or a capped cluster in a triple-zeta basis, with MP2 in a quadruple-zeta one, in PySCF, 5 runs (3 to 10 atoms): 7 to 58 s each on 8 vCPUs (AMD EPYC, Intel Xeon).", "CCSD(T) of a molecule or a capped cluster in a triple-zeta basis, with MP2 in a quadruple-zeta one, in PySCF, 3 runs (16 atoms): 292 to 410 s each on 16 vCPUs (AMD EPYC, Intel Xeon)."]}